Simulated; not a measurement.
{"material": "amorphous SiO₂/largely crystalline HfO₂ with an oxide layer of 75% Zr and 25% Ge", "family": "dipole layers between amorphous silica and largely crystalline hafnia", "design": {"dopant": "Zr", "codopant": "Ge", "share": 25}, "added_cations_1e14_per_cm2": {"Ge": 1.81, "Zr": 5.44}, "method": "Learned potentials made this structure. NEP89 quenched the two films, and PET-MAD relaxed them, and then, with every mass set to 25 u, melted the middle of the stack at 5000 K, held it at 3200 K for 4.5 ps, cooled it to 1400 K in 9 ps and then to 100 K, and relaxed it. r²SCAN at 500 eV (PAW, Γ point, dipole correction) then relaxed it for up to 12 steps, towards 0.12 eV/Å. Atoms tagged 0 stayed where the potentials put them, and those tagged 2 moved as one body. The undoped stacks' and crystalline oxides' values were calculated beforehand in the DFT code, with the same PAW files. A threshold shift is the vacuum step of a blank, which is the same stack with a layer of HfO₂, less this stack's.", "check_against_measurements": "This method missed its check: for six elements, differences between mean shifts were 0.32 V off, where 0.25 was allowed and predicting no change gives 0.44. That supports a large change's direction, and not its size. The other quantities are unchecked. No measured shift was compared for Ge. No measured shift was compared for Zr.", "limits": "There is no silicon channel, gate metal or fixed charge, and the layer was put at the interface by hand. The potentials have no explicit long-range electrostatics. PET-MAD's energies favour large dipoles more than r²SCAN's do, so it probably exaggerates differences between layers. The slab's free faces can set its gap. The melt's height is fixed by an assumed volume for each oxide, which the added thickness mostly repeats.", "note": "This is one small glass. Its step scatters from glass to glass by 0.6 to 1.2 V, depending on the layer, so only the mean of many is a prediction. A state's shares are as the DFT code divides it among the atoms, and another division would give other shares.", "zero_of_the_shifts": "The blank only adds HfO₂ to HfO₂, which should shift nothing, yet its vacuum step lies 0.26 ± 0.05 V from that of the stack with no layer, for an unknown cause. So the zero of these shifts is unsure by about that much, and those from the blank were mostly more negative than the measured ones. This layer's mean shift is negative from the blank and positive from the stack with no layer, so the calculation doesn't show which way it moves a threshold.", "threshold_shift_of_all_cells_V": {"mean": -0.097, "standard_error": 0.07, "cells": 127, "mean_from_the_stack_with_no_layer": 0.168}, "r2SCAN": {"vacuum_step_hafnia_less_silica_eV": -1.348, "slab_gap_eV": 3.977, "highest_filled_state_shares": {"Si": 0.02, "O": 0.96, "Hf": 0.0, "Zr": 0.02, "Ge": 0.0}, "lowest_empty_state_shares": {"Si": 0.01, "O": 0.3, "Hf": 0.01, "Zr": 0.64, "Ge": 0.04}, "threshold_shift_V": -1.053, "largest_force_left_eV_per_angstrom": 0.041, "dopants": {"Ge": {"effective_coordination_number": 3.95, "oxygen_bond_angstrom": 1.745, "share_of_its_oxygens_on_Si": 0.0, "share_of_its_oxygens_on_Hf": 0.43}, "Zr": {"effective_coordination_number": 4.75, "oxygen_bond_angstrom": 2.037, "share_of_its_oxygens_on_Si": 0.39, "share_of_its_oxygens_on_Hf": 0.39}}, "Si_O_Si_bridges": 39, "oxygens_on_one_Si": 18, "O_O_bonds": 0}, "structure_from_the_learned_potentials": {"cell_angstrom": [10.5, 10.5, 29.0], "elements": "Si O O O O O Si Si Si O O Si O O O O Si O Si O O Si Si O O O Si O O Si O O Si Si O Si O Si O O Si Si Si O O O O O Si O O O O O O O O O Si O O O Si O Si O Si O O O Si O Hf Hf Hf O O O O O O O O O O O O Hf Hf Hf O O Hf Hf Hf O Hf Hf O Hf Hf O O O O O Hf O O O Hf Hf O Hf O O O Hf O Hf O O O O O O O O Hf O O O O O O Hf Hf Hf O Hf O O O O Zr O O Zr O O O O Ge O O O O Ge Zr O O O O O O Zr Zr Zr", "tags": "111000101110100101011000000101000111100011001001010100101011011010010101222211222112211111121122212121211122111121112212211112222212212122211122111111111111111111111111", "positions_angstrom": [[9.726, 6.521, 10.77], [9.067, 5.428, 9.757], [5.655, 9.268, 11.066], [1.648, 9.165, 5.529], [3.771, 7.743, 5.152], [7.476, 1.032, 5.792], [0.189, 3.318, 12.729], [8.667, 5.42, 8.206], [9.999, 4.997, 17.889], [4.95, 4.209, 15.986], [10.421, 4.47, 13.83], [5.131, 8.196, 5.938], [8.914, 6.394, 12.143], [7.151, 5.95, 8.086], [3.136, 3.356, 7.095], [3.549, 8.21, 14.699], [9.757, 3.975, 6.183], [1.432, 7.058, 13.921], [4.71, 3.02, 7.067], [4.093, 0.163, 9.562], [1.952, 4.344, 9.262], [0.182, 9.459, 6.145], [2.316, 7.725, 5.848], [6.136, 0.165, 7.815], [9.752, 8.157, 5.808], [8.655, 4.036, 7.372], [6.038, 0.501, 6.255], [3.13, 9.105, 11.81], [9.465, 2.635, 5.378], [1.822, 4.862, 10.792], [4.958, 1.707, 6.129], [1.26, 6.576, 5.428], [10.224, 6.617, 5.993], [4.11, 9.297, 10.534], [9.267, 3.364, 11.946], [5.39, 1.081, 9.025], [7.717, 5.09, 15.172], [5.891, 5.716, 7.097], [1.317, 1.88, 8.396], [0.708, 3.971, 6.9], [6.68, 0.008, 11.369], [6.142, 5.853, 19.066], [0.189, 0.71, 8.555], [9.818, 6.382, 7.565], [10.192, 9.131, 12.48], [0.458, 9.828, 7.721], [9.933, 0.17, 5.43], [6.359, 1.208, 10.303], [9.016, 1.282, 6.146], [8.629, 7.996, 14.625], [6.062, 6.858, 5.923], [10.458, 0.158, 10.089], [9.345, 1.273, 7.766], [4.539, 5.926, 7.988], [3.745, 7.878, 9.767], [2.402, 7.455, 7.458], [0.406, 9.158, 15.088], [9.585, 5.311, 5.255], [9.676, 9.483, 10.959], [9.722, 8.046, 10.192], [4.741, 8.423, 7.509], [6.484, 0.58, 12.848], [9.852, 1.52, 14.672], [5.104, 2.772, 8.611], [9.704, 9.054, 14.045], [5.697, 9.625, 5.432], [1.774, 3.389, 7.965], [0.811, 6.112, 10.944], [5.662, 4.224, 6.497], [4.261, 5.827, 13.752], [3.788, 7.325, 8.265], [8.165, 9.987, 11.108], [4.466, 4.561, 23.409], [7.966, 9.813, 23.427], [6.216, 1.896, 22.312], [7.966, 0.781, 22.034], [0.398, 1.888, 13.501], [2.722, 9.583, 16.639], [6.218, 8.519, 23.796], [4.467, 3.308, 21.824], [7.97, 8.562, 21.841], [5.74, 6.957, 15.9], [2.702, 9.946, 19.503], [6.214, 5.708, 23.841], [6.213, 0.462, 23.848], [4.703, 5.242, 18.554], [6.205, 2.079, 20.278], [1.737, 7.968, 15.827], [4.387, 8.884, 19.7], [2.787, 6.116, 18.487], [2.967, 6.149, 16.334], [4.466, 0.78, 22.027], [7.904, 6.966, 16.262], [1.185, 3.319, 19.72], [4.466, 9.815, 23.424], [0.966, 0.782, 22.028], [0.966, 4.562, 23.414], [8.062, 3.631, 19.747], [4.468, 8.56, 21.84], [6.374, 0.954, 18.548], [7.965, 4.56, 23.412], [8.251, 0.229, 19.145], [2.716, 0.465, 23.845], [5.902, 2.076, 15.452], [4.273, 7.685, 18.113], [2.767, 4.619, 19.902], [2.718, 7.151, 22.321], [9.713, 3.269, 23.787], [1.106, 4.751, 18.082], [9.252, 3.561, 17.449], [4.528, 3.443, 19.754], [0.986, 8.635, 19.565], [9.719, 8.521, 23.797], [7.917, 8.798, 19.599], [3.039, 1.762, 16.029], [6.125, 9.84, 19.96], [7.967, 6.036, 22.029], [9.715, 1.899, 22.316], [10.444, 1.267, 16.101], [9.718, 7.152, 22.322], [2.718, 5.709, 23.842], [4.854, 10.219, 17.868], [9.699, 2.311, 20.008], [0.147, 9.976, 18.434], [2.782, 2.172, 20.254], [2.717, 3.269, 23.779], [0.962, 3.309, 21.83], [9.717, 0.464, 23.849], [2.716, 1.898, 22.31], [7.966, 3.309, 21.827], [1.383, 7.531, 17.895], [9.716, 5.709, 23.842], [0.968, 6.034, 22.028], [2.72, 7.371, 20.169], [0.966, 8.559, 21.84], [9.743, 1.149, 17.973], [0.966, 9.816, 23.423], [6.217, 7.151, 22.32], [6.215, 3.267, 23.781], [2.857, 0.814, 17.845], [6.36, 4.71, 20.231], [4.422, 2.092, 18.29], [4.468, 6.034, 22.023], [2.716, 8.521, 23.794], [7.432, 3.418, 16.327], [9.685, 7.836, 20.126], [6.51, 4.425, 12.478], [8.474, 4.773, 13.194], [8.491, 2.482, 14.682], [7.794, 1.152, 16.863], [7.217, 5.616, 17.886], [7.648, 8.306, 17.711], [4.255, 2.678, 15.319], [3.96, 2.948, 13.626], [3.244, 5.462, 11.368], [1.194, 1.932, 18.276], [6.234, 7.247, 19.967], [4.482, 5.825, 15.522], [4.646, 4.317, 12.444], [6.183, 9.573, 15.419], [9.666, 6.209, 16.905], [9.54, 4.985, 19.488], [1.466, 3.585, 11.732], [6.854, 3.018, 18.225], [9.041, 0.101, 14.204], [2.95, 7.392, 12.914], [4.674, 8.795, 16.383], [7.066, 0.601, 14.737]]}, "structure_after_r2SCAN": {"cell_angstrom": [10.5, 10.5, 29.0], "elements": "Si O O O O O Si Si Si O O Si O O O O Si O Si O O Si Si O O O Si O O Si O O Si Si O Si O Si O O Si Si Si O O O O O Si O O O O O O O O O Si O O O Si O Si O Si O O O Si O Hf Hf Hf O O O O O O O O O O O O Hf Hf Hf O O Hf Hf Hf O Hf Hf O Hf Hf O O O O O Hf O O O Hf Hf O Hf O O O Hf O Hf O O O O O O O O Hf O O O O O O Hf Hf Hf O Hf O O O O Zr O O Zr O O O O Ge O O O O Ge Zr O O O O O O Zr Zr Zr", "tags": "111000101110100101011000000101000111100011001001010100101011011010010101222211222112211111121122212121211122111121112212211112222212212122211122111111111111111111111111", "positions_angstrom": [[9.792, 6.56, 10.718], [9.084, 5.456, 9.75], [5.655, 9.323, 11.053], [1.648, 9.165, 5.529], [3.771, 7.743, 5.152], [7.476, 1.032, 5.792], [0.381, 3.422, 12.636], [8.667, 5.42, 8.206], [10.211, 5.223, 17.77], [5.145, 4.39, 15.849], [10.598, 4.577, 13.728], [5.131, 8.196, 5.938], [9.012, 6.474, 12.111], [7.151, 5.95, 8.086], [3.136, 3.356, 7.095], [3.699, 8.368, 14.59], [9.757, 3.975, 6.183], [1.557, 7.187, 13.89], [4.71, 3.02, 7.067], [4.106, 0.234, 9.539], [1.994, 4.4, 9.202], [0.182, 9.459, 6.145], [2.316, 7.725, 5.848], [6.136, 0.165, 7.815], [9.752, 8.157, 5.808], [8.655, 4.036, 7.372], [6.038, 0.501, 6.255], [3.116, 9.235, 11.752], [9.465, 2.635, 5.378], [1.941, 4.96, 10.717], [4.958, 1.707, 6.129], [1.26, 6.576, 5.428], [10.224, 6.617, 5.993], [4.117, 9.373, 10.498], [9.466, 3.445, 11.845], [5.422, 1.106, 9.012], [7.913, 5.255, 15.072], [5.891, 5.716, 7.097], [1.317, 1.88, 8.396], [0.708, 3.971, 6.9], [6.728, 0.026, 11.333], [6.381, 6.075, 18.951], [0.189, 0.71, 8.555], [9.818, 6.382, 7.565], [10.323, 9.214, 12.412], [0.458, 9.828, 7.721], [9.933, 0.17, 5.43], [6.429, 1.22, 10.258], [9.016, 1.282, 6.146], [8.741, 8.185, 14.515], [6.062, 6.858, 5.923], [10.47, 0.197, 10.082], [9.345, 1.273, 7.766], [4.539, 5.926, 7.988], [3.762, 7.941, 9.747], [2.402, 7.455, 7.458], [0.536, 9.305, 15.04], [9.585, 5.311, 5.255], [9.721, 9.5, 10.922], [9.787, 8.08, 10.135], [4.741, 8.423, 7.509], [6.586, 0.641, 12.799], [10.05, 1.677, 14.564], [5.104, 2.772, 8.611], [9.857, 9.202, 13.974], [5.697, 9.625, 5.432], [1.774, 3.389, 7.965], [0.876, 6.157, 10.869], [5.662, 4.224, 6.497], [4.437, 5.986, 13.623], [3.788, 7.325, 8.265], [8.188, 9.933, 11.085], [4.732, 4.784, 23.279], [8.232, 10.037, 23.297], [6.482, 2.12, 22.182], [8.232, 1.005, 21.904], [0.606, 1.996, 13.397], [2.909, 9.766, 16.533], [6.484, 8.742, 23.666], [4.733, 3.531, 21.694], [8.236, 8.786, 21.711], [5.934, 7.146, 15.758], [2.957, 10.157, 19.396], [6.48, 5.932, 23.711], [6.479, 0.686, 23.718], [4.95, 5.453, 18.441], [6.458, 2.297, 20.145], [1.897, 8.145, 15.762], [4.646, 9.094, 19.571], [3.025, 6.315, 18.382], [3.178, 6.331, 16.232], [4.732, 1.004, 21.897], [8.087, 7.155, 16.155], [1.443, 3.528, 19.594], [4.732, 10.039, 23.294], [1.232, 1.005, 21.897], [1.232, 4.786, 23.284], [8.299, 3.843, 19.615], [4.734, 8.784, 21.71], [6.592, 1.153, 18.417], [8.231, 4.784, 23.282], [8.498, 0.459, 19.021], [2.982, 0.688, 23.715], [6.115, 2.27, 15.312], [4.506, 7.883, 17.987], [3.021, 4.822, 19.776], [2.984, 7.374, 22.191], [9.979, 3.492, 23.657], [1.313, 4.973, 17.985], [9.458, 3.779, 17.349], [4.79, 3.647, 19.621], [1.246, 8.858, 19.458], [9.985, 8.745, 23.667], [8.18, 9.032, 19.478], [3.273, 1.914, 15.903], [6.381, 10.064, 19.832], [8.233, 6.26, 21.899], [9.981, 2.123, 22.186], [10.65, 1.456, 15.993], [9.984, 7.376, 22.192], [2.984, 5.933, 23.712], [5.064, 10.403, 17.755], [9.961, 2.543, 19.881], [0.423, 10.213, 18.333], [3.043, 2.386, 20.121], [2.983, 3.493, 23.649], [1.228, 3.532, 21.7], [9.983, 0.688, 23.718], [2.982, 2.122, 22.18], [8.232, 3.533, 21.697], [1.601, 7.722, 17.812], [9.982, 5.933, 23.712], [1.234, 6.257, 21.898], [2.981, 7.586, 20.048], [1.233, 8.783, 21.71], [9.988, 1.37, 17.87], [1.232, 10.039, 23.293], [6.483, 7.375, 22.19], [6.481, 3.49, 23.651], [3.079, 1.002, 17.731], [6.622, 4.942, 20.116], [4.658, 2.286, 18.161], [4.734, 6.258, 21.893], [2.982, 8.745, 23.664], [7.633, 3.599, 16.218], [9.944, 8.073, 20.007], [6.67, 4.483, 12.383], [8.632, 4.817, 13.12], [8.694, 2.651, 14.559], [7.993, 1.372, 16.754], [7.432, 5.836, 17.756], [7.919, 8.51, 17.599], [4.463, 2.856, 15.186], [4.131, 3.12, 13.498], [3.359, 5.6, 11.242], [1.44, 2.16, 18.144], [6.476, 7.475, 19.836], [4.678, 6.008, 15.391], [4.803, 4.471, 12.303], [6.392, 9.755, 15.377], [9.886, 6.417, 16.755], [9.721, 5.246, 19.359], [1.67, 3.683, 11.671], [7.053, 3.242, 18.107], [9.23, 0.266, 14.109], [3.052, 7.519, 12.853], [4.844, 8.973, 16.259], [7.264, 0.758, 14.649]]}, "run_times": ["melt and quench of 2 cells with the learned potential PET-MAD, 64 runs (168 atoms): 2,061 to 4,903 s each on 4 vCPUs (AMD EPYC, Intel Xeon).", "r²SCAN relaxation, 128 runs (168 atoms): 101 to 600 s each on 16 vCPUs (AMD EPYC, Intel Xeon).", "HSE06 single point, 4 runs (168 atoms): 434 to 776 s each on 16 vCPUs (AMD EPYC, Intel Xeon)."]}